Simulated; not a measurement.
{"formula": "Y5Si2Sb", "space_group": "I4/mcm", "property": "electric field gradients and quadrupole couplings", "method": {"name": "r²SCAN", "program": "dft", "known_error": "In our tests on 74 crystals, none a known magnet or with a U, 83 quadrupole couplings lay typically 10% from the measured ones, but small ones can be far off, and in four salts with nearly degenerate d orbitals Fe's Mössbauer splittings were mostly 1.6 to 3 times too large."}, "notes": ["The gradients are for atoms at rest. Vzz is the tensor's principal value of largest size. A coupling is the size of eQVzz/h, for the isotope's tabulated quadrupole moment Q (Stone, IAEA, INDC(NDS)-0833, 2021). A site's number counts its element's sites in the structure's order.", "Spin–orbit coupling is left out, which can move the gradients at and beside Sb. In our tests it moved some heavy elements' by next to nothing, and Bi's in Bi₂Se₃ by over half.", "The gradients are those of the magnetic state, whose order, uneven filling of the orbitals or slight distortion can give a site a gradient or an asymmetry that the structure's symmetry forbids. Where it makes a site's atoms differ, the largest is given. An NQR line leaves out the hyperfine field of that order, which would split it.", "The remaining notes are on the crystal's structure and ground state.", "r²SCAN can give a metal moments that are too large, or that the real one lacks, and can choose the wrong order."], "caution": "Some of these results are doubtful; see the notes after them.", "values": {"sites": {"Y1": {"Vzz_1e21_V_per_m2": 13.9, "asymmetry": 0.0}, "Y2": {"Vzz_1e21_V_per_m2": -3.68, "asymmetry": 0.74}, "Si": {"Vzz_1e21_V_per_m2": 1.89, "asymmetry": 0.71}, "Sb": {"Vzz_1e21_V_per_m2": 2.68, "asymmetry": 0.0, "Vzz_axis": "along c (towards a neighbouring Y)", "isotope": "121Sb", "quadrupole_coupling_size_MHz": 35.2, "highest_NQR_line_MHz": 10.6}}}, "structure": {"cell": {"a": 7.782, "c": 13.63}, "sites": [["Y", "4c", 0, 0, 0], ["Y", "16l", 0.159, 0.659, 0.1402], ["Si", "8h", 0.3562, 0.8562, 0], ["Sb", "4a", 0, 0, 0.25]], "relaxed_in": "r²SCAN", "starting_structure": "a calculated one from the Alexandria database"}, "ground_state": {"method": "r²SCAN", "program": "dft", "energy_above_hull_meV_per_atom": 34, "magnetic_order": "ferromagnetic"}, "notes_on_the_results": {"notes": ["By Löwdin's projections, Sb's p orbital along the axis of Vzz holds 1.29 electrons, and the two across it 1.31 each on average. These counts move charge from anions to cations, so they compare only between sites with like neighbours, and to about 0.03 electron. In our tests an imbalance of under 0.2 electron followed the gradient poorly.", "At Y1, Y2 and Si, a coarser mesh of k-points may change the gradient by up to a quarter, or by 0.04 × 10²¹ V/m² where it is small."]}, "run_times": {"this_property": ["r²SCAN single point with electric field gradients, 2 runs (16 atoms, spin-polarised): 37 s (245 k-points) and 51 s (432 k-points) on 16 vCPUs (AMD EPYC).", "r²SCAN single point (16 atoms, 245 k-points, spin-polarised): 40 s on 16 vCPUs (AMD EPYC).", "Together these used 34 vCPU-minutes."]}}